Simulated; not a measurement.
{"fragment": "Ni(CH2CHCH2)2", "formula": "NiC6H10", "covered_by": "Ni*, 21 in the cell, or 22.4 a nm²", "face": "NiAl(110)", "about": "Part of a network of reactions for the thermal atomic layer deposition of NiAl on itself. The slab was cut from the crystal at rev-vdW-DF2's lattice (a = 2.881 Å), and is 6.2 Å thick, with its lowest 50% of atoms held and Al and Ni outermost. In rev-vdW-DF2 it had the lowest surface energy of 8 endings of 5 low-index faces that aren't polar, each in its smallest cell, at chemical potentials midway between those of the film's equilibria with its two neighbouring solids. In rev-vdW-DF2's tests of this slab with Cl, CO and an adatom, a finer k-mesh than the energies' moved an energy of adsorption by up to 0.02 eV (1.2%), a wider cell (where the site was the same) by 0.01 eV (1.1%), and more held layers by 0.04 eV (2.9%), where the percentages are of those energies' mean size.", "method": "Plane-wave PAW DFT in our DFT code. rev-vdW-DF2 made the structures and vibrations, from starts that learned potentials proposed, and r²SCAN+rVV10, optB88-vdW and RPBE are single points on those structures. optB88-vdW is close kin to rev-vdW-DF2, so their agreement shows little. RPBE has no dispersion, so it binds large fragments too weakly, to the slab and to each other. A star marks what is adsorbed. Energies are electronic, with no zero-point energy unless they say so. PET-MAD ran with D3 dispersion. The slab is Al32Ni32, with its lowest 32 atoms held, in a cell of 0.94 nm² by 25 Å, with a dipole correction. Its k-mesh is 2×2 shifted for structures and 3×3 for energies, which are extrapolated from a Gaussian smearing of 0.2 eV. Each energy had a search for lower electronic states. rev-vdW-DF2's also tested for a magnet, and the other methods have spin only where it found one. But r²SCAN+rVV10, which favours magnets, was tried with spin on this layer in any case. In a bond or a structure the slab's atoms are marked (s) and the layer's (l), and z is from the slab's highest atom under the layer alone. Atoms count as bonded within 1.22 times the sum of their covalent radii plus 0.1 Å, and hollows of different stacking aren't told apart. Wavenumbers are with the slab held still, so by the reduced mass the stretch of a bond to one of its atoms is too low, by up to about half where that atom is much the lighter. The layer is held still too, so the stretch of a heavy atom's bond to one of its light atoms can be several times too low. The layer serves as the surface. Its atoms stay near their places in the lowest arrangement found in which all touch the slab, and none of the slab's moves by over about 1.8 Å. Each energy is taken against that layer alone. Whatever the equation names is added to the whole layer. Whether such a layer would form, or last at a process's temperature, isn't tested here.", "the_layer_alone_in_rev-vdW-DF2": {"copies_by_their_bonds": {"Ni to 1 Al and 1 Ni": 8, "Ni to 2 Al and 1 Ni": 6, "Ni to 1 Al": 4, "Ni to 2 Al and 2 Ni": 2, "Ni to 1 Ni": 1}, "contacts_of_bonding_length_between_copies": {"Ni–Ni": 63}}, "known_errors": ["Against 9 binding energies of H, O and small molecules on Ru, Rh and Ir, derived from measurements, the mean absolute error was 0.33 eV (29% of the mean size) in rev-vdW-DF2, 0.49 (43%) in r²SCAN+rVV10, 0.33 (29%) in optB88-vdW and 0.29 (25%) in RPBE. In rev-vdW-DF2, all of them were too strong. RPBE's error is mostly that of NH₃ and two alkanes, which it binds too weakly or not at all. In rev-vdW-DF2, 7 differences between them of over 0.2 eV (0.61 on average) were 25% off, and 100% had the right sign. So rev-vdW-DF2 missed our pass mark (0.2 eV and 25%, with differences under 50% off and 85% right in sign). Trends between faces are barely tested. No measured case had a halogen, a precursor or a large ligand, or was on Mo or a compound.", "In all 26 whole reactions that were checked against tabulated enthalpies (of metal halides, carbonyls and RuO₄), all four methods put the way from the gaseous precursor to the film too far uphill, by a mean 1.6 to 1.9 eV a molecule (47% to 57% of the mean size). Their spread doesn't show this error, and how it's shared among the steps is unknown.", "That check is of clean faces. Among spectators only two values were checked, water's binding among O on Ru and CO's barrier to burning among O on Rh (with 0.44 of a layer, against the measured 0.5), and the mean absolute error was 0.18 eV (20% of the mean size) in rev-vdW-DF2, 0.33 (37%) in r²SCAN+rVV10, 0.18 (21%) in optB88-vdW and 0.27 (30%) in RPBE. These are too few for a pass.", "A lower arrangement may exist. A fragment that is no step's reactant has seldom had such a start.", "Of 161 random states and tops on covered faces, a search twice as long from another seed found one lower by over 0.1 eV for 29 (18%), by 1.12 eV at most, and only a higher one for 25. It found one for 1 of the 2 that had none.", "In 14 random cases with no spin in the narrower cells, VASP's r²SCAN+rVV10 gave the saddles' heights over their two ends within 0.008 eV of this program's on average (1.0% of their mean size), and 0.04 eV at worst."], "search": "The learned potential PET-MAD relaxed 112 starts, and then 96 changes to the lowest. The starts brought the free molecule down onto the layer, and as that could bond its centre to the surface, 24 more were docked. Another learned potential relaxed the lowest again, with more starts. DFT relaxed 5 of the proposed structures.", "reaction": "Ni(CH2CHCH2)2(g) → Ni(CH2CHCH2)2*", "its_energy_eV": {"covered": {"rev-vdW-DF2": -3.37, "r²SCAN+rVV10": -3.59, "optB88-vdW": -3.48, "RPBE": -2.18, "range": "1.41 eV, 45% of their mean size (0.22 eV without RPBE)", "signs": "agree"}, "clean": {"rev-vdW-DF2": -0.97, "r²SCAN+rVV10": -1.1, "optB88-vdW": -0.99, "RPBE": 0.56}}, "rise_from_the_clean_face_eV": {"rev-vdW-DF2": -2.4, "r²SCAN+rVV10": -2.49, "optB88-vdW": -2.48, "RPBE": -2.74, "range": "0.34 eV, 13% of their mean size (0.09 eV without RPBE)", "signs": "agree"}, "in_rev-vdW-DF2": {"bonded": "Ni to 6 Ni; C to 1 Ni (×6)", "bonded_on_the_clean_face": "Ni to 2 Al and 2 Ni; C to 1 Al (×2)", "bonds_to_the_slab_Å": {"Ni1–Ni(l)": [2.38, 2.39, 2.4, 2.51, 2.51, 2.75], "C2–Ni(l)": [2.11], "C5–Ni(l)": [1.97], "C7–Ni(l)": [1.97], "C10–Ni(l)": [1.95], "C13–Ni(l)": [1.99], "C15–Ni(l)": [2.11]}, "own_bonds_Å": {"Ni1–C2": 2.23, "C2–C5": 1.44, "C5–C7": 1.45, "C10–C13": 1.45, "Ni1–C15": 2.16, "C13–C15": 1.44}, "bader_charge_e": -0.39, "bader_charges_e": {"Ni1": 0.22, "C2": -0.21, "C5": -0.1, "C7": -0.16, "C10": -0.14, "C13": -0.1, "C15": -0.21}, "work_function_eV": {"the_layer_alone": 5.3, "with_it": 4.11}, "wavenumbers_cm-1": "60 67 74 78 103 120 132 149 196 306 317 364 389 402 421 467 474 607 613 651 676 821 830 851 859 914 926 927 937 956 972 1163 1165 1172 1191 1332 1339 1394 1401 1417 1422 2920 2933 2942 2942 3003 3006 3021 3027 3035 3042", "moment_of_the_cell_μB": {"the_layer_alone": 1.29, "with_it": 0}, "structure_Å": "Ni1 0.00 0.00 3.56; C2 1.06 1.42 4.90; H3 0.12 1.75 5.36; H4 1.48 0.49 5.32; C5 2.02 2.47 4.68; H6 3.09 2.22 4.67; C7 1.68 3.88 4.65; H8 2.50 4.57 4.92; H9 0.71 4.15 5.09; C10 -4.30 -0.54 4.58; H11 -4.31 -1.62 4.79; H12 -5.17 0.00 4.97; C13 -3.03 0.13 4.72; H14 -3.05 1.17 5.06; C15 -1.75 -0.55 4.68; H16 -1.01 -0.16 5.40; H17 -1.79 -1.65 4.65; Ni(l) -2.39 0.26 2.84; Ni(l) -0.60 1.18 1.58; Ni(l) 1.33 2.02 2.89; Ni(l) 1.39 0.03 1.62; Ni(l) -0.71 -1.11 1.55; Ni(l) 1.10 -2.27 2.48; Ni(l) 1.47 4.58 2.82; Ni(l) -4.77 -0.62 2.68"}, "notes": ["Ni(CH2CHCH2)2* is bound differently on the clean face (Ni to 2 Al and 2 Ni; C to 1 Al (×2)), so the two faces' values are of unlike states."], "doubts": ["Some of these results are doubtful; see the notes after them."], "notes_on_the_results": {"doubts": ["Ni(CH2CHCH2)2* moves an atom of the slab or the layer by 1.36 Å, so it doesn't simply lie on the face as that was cut.", "Ni(CH2CHCH2)2* has a moment in r²SCAN+rVV10 that differs from rev-vdW-DF2's by over 2 μB, so that energy may include the slab's own magnetism.", "In rev-vdW-DF2 2 of 5 starts of Ni(CH2CHCH2)2* didn't stay as they were. The lowest of those became Ni(CH2CHCH2)* + CH2CHCH2*, 0.22 eV below the given state, which may be short-lived.", "The layer alone has a moment in r²SCAN+rVV10 and RPBE that differs from rev-vdW-DF2's by over 2 μB, so that energy may include the slab's own magnetism.", "The layer alone had the program's warning on its electronic state: unconfirmed state."]}, "run_times": ["a search for a fragment's layers with the learned potential PET-MAD (86 atoms): 1,406 s on 16 vCPUs (AMD EPYC).", "anneals by molecular dynamics, and relaxations with a learned potential, and not DFT (85 atoms): 86 s on one shared H100.", "relaxations with a learned potential, and not DFT, 2 runs (85 to 102 atoms): 1 to 20 s each on one shared H100.", "rev-vdW-DF2 relaxation of a slab in our DFT code, 10 runs (85 to 102 atoms): 142 to 1,120 s each on 16 vCPUs (AMD EPYC, Intel Xeon).", "rev-vdW-DF2 single point on a slab in our DFT code, with a search for lower electronic states, 4 runs (85 to 102 atoms): 182 to 1,460 s each on 16 vCPUs (AMD EPYC, Intel Xeon).", "a search for a fragment's poses with the learned potential PET-MAD (102 atoms): 2,459 s on 16 vCPUs (Intel Xeon).", "r²SCAN+rVV10 single point on a slab in our DFT code, with a search for lower electronic states, 2 runs (85 to 102 atoms): 193 to 1,963 s each on 16 vCPUs (Intel Xeon).", "optB88-vdW single point on a slab in our DFT code, with a search for lower electronic states, 2 runs (85 to 102 atoms): 43 to 643 s each on 16 vCPUs (AMD EPYC).", "RPBE single point on a slab in our DFT code, with a search for lower electronic states, 2 runs (85 to 102 atoms): 56 to 316 s each on 16 vCPUs (AMD EPYC).", "rev-vdW-DF2 force constants of an adsorbate by finite differences in our DFT code, 3 runs (102 atoms): 427 to 1,813 s each on 16 vCPUs (AMD EPYC, Intel Xeon).", "r²SCAN+rVV10 single point on a slab in our DFT code, with a search for lower electronic states (102 atoms): 391 s on 32 vCPUs (AMD EPYC)."]}